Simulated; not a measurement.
{"formula": "VCl3·6H2O", "space_group": "P2_1/c", "property": "Bader charges", "method": {"name": "r²SCAN+U+rVV10 (U = 1 eV on V), with Bader's analysis of the density", "program": "our DFT code", "known_error": "In our tests on over 100 crystals, our DFT code's and VASP's mean charges of an element differed by 0.01 e in the median, and by about 0.3 e at most, in perchlorates, where our DFT code's match a calculation with all the electrons."}, "notes": ["A Bader charge is not an oxidation state: in a salt it's usually smaller, and in an alloy it also counts how the atoms share the space.", "Our own script averages the atoms' charges, and gives any maximum of the density on a bond between two like atoms of a non-metal or metalloid to those atoms.", "The remaining notes are on the crystal's structure and ground state.", "In our tests on oxides, the gap in r²SCAN with a U missed measured ones by 0.5 eV on average, and was about as often too wide as too narrow.", "r²SCAN+U+rVV10 can choose the wrong magnetic order, or give one to a crystal that really has none."], "caution": "The crystal's structure or ground state is in some doubt; see the notes after the results.", "values": {"mean_charges_e": {"V": 1.98, "O": -1.25, "H": 0.64, "Cl": -0.71}, "mean_basin_volumes_Å3": {"V": 8.4, "O": 16.8, "H": 1.8, "Cl": 32.9}}, "structure": {"cell": {"a": 6.44, "b": 6.236, "c": 11.555, "beta": 97.56}, "sites": [["V", "2a", 0, 0, 0], ["O", "4e", 0.0869, 0.2266, 0.4299], ["O", "4e", 0.1782, 0.6626, 0.4012], ["O", "4e", 0.2055, 0.4995, 0.1972], ["H", "4e", 0.0112, 0.6291, 0.1185], ["H", "4e", 0.1989, 0.6018, 0.3233], ["H", "4e", 0.208, 0.1579, 0.6944], ["H", "4e", 0.2242, 0.1579, 0.4505], ["H", "4e", 0.3052, 0.7388, 0.4343], ["H", "4e", 0.3307, 0.5416, 0.1638], ["Cl", "2d", 0.5, 0, 0.5], ["Cl", "4e", 0.2835, 0.014, 0.1555]], "relaxed_in": "r²SCAN+U+rVV10 (U = 1 eV on V)", "starting_structure": "a calculated one from the Materials Project"}, "ground_state": {"method": "r²SCAN+U+rVV10", "program": "our DFT code", "energy_above_hull_meV_per_atom": 0, "magnetic_order": "ferromagnetic", "kind_of_order_is_decided_in_this_method": false}, "notes_on_the_results": {"notes": ["The remaining notes are on the crystal's structure and ground state.", "The magnetic order is undecided, since the lowest states are too close to rank with confidence.", "The gap depends on the order: in r²SCAN+U+rVV10 and on the same k-points, another state, with opposed spins and no net moment, has a gap that is 0.07 eV wider."]}, "run_times": {"this_property": ["Our DFT code, r²SCAN+U+rVV10 single point with Bader charges (44 atoms, 96 k-points, spin-polarised): 71 s on 16 vCPUs (AMD EPYC)."]}}